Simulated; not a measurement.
{"formula": "CaBi2Ta2O9", "space_group": "Cmc2_1", "property": "point defect", "of": {"defect": "Sn on Bi's site"}, "method": {"name": "HSE06 supercell at one k-point, with the atoms held where r²SCAN left them after a search in PBEsol, and corrected for its size", "program": "VASP 6.6.1, with our DFT code for the band gap and the permittivities, and pydefect 0.10.1 for the correction", "known_error": "Twenty donors' levels were 0.13 eV from measured ones on average, but the eight deeper than 0.1 eV were 0.3 off and the worst 1.2."}, "notes": ["Charges from +1 to −1 were calculated, in a supercell of 112 atoms whose images lie 11.0 Å apart. There, at one mean-value k-point, away from Γ, VASP relaxed eight defect structures with PBEsol, and then, with r²SCAN, the best at each charge that the defect held. A relaxation stops, often at its first step in the second functional, once it is predicted to gain under 4 meV more in the first or 8 meV in the second, and that gain is counted. One that runs out of steps may have up to 50 meV left. The size correction (after Kumagai and Oba) uses a static permittivity of 55 to 68 by axis.", "Only the nearest neighbours are listed, so longer bonds may be left out.", "In such a compound of Bi and Ta, HSE06's gap may be too wide as well as too narrow, and the levels' depths err with it.", "The remaining notes are on the crystal's structure and ground state.", "With spin–orbit coupling a gap in r²SCAN is usually too narrow, so it needn't be nearer the real one than the gap without."], "caution": "The crystal's structure or ground state is in some doubt; see the notes after the results.", "structure": {"cell": {"a": 25.101, "b": 5.435, "c": 5.491}, "sites": [["Ca", "4a", 0, 0.2447, 0], ["Bi", "8b", 0.1989, 0.2213, 0.0418], ["Ta", "8b", 0.0815, 0.2525, 0.4659], ["O", "4a", 0, 0.3274, 0.4297], ["O", "8b", 0.0615, 0.0371, 0.7342], ["O", "8b", 0.0858, 0.4483, 0.1515], ["O", "8b", 0.1543, 0.1722, 0.4522], ["O", "8b", 0.251, 0.484, 0.2635]], "relaxed_in": "r²SCAN", "starting_structure": "a measured one from the Crystallography Open Database"}, "values": {"host_band_gap_eV": 4.25, "stable_charges": [1, -1], "transition_levels": [{"charges": "+1/-1", "above_valence_band_eV": 2.47, "below_conduction_band_eV": 1.78}]}, "ground_state": {"method": "r²SCAN", "program": "our DFT code", "energy_above_hull_meV_per_atom": 0, "magnetic_order": "none"}, "notes_on_the_results": {"notes": ["VASP then ran HSE06 on three of the defect's structures and on the perfect cell, with the atoms held. Those are the states that were stable in r²SCAN or might become so, and the hybrid hasn't tested any other charge. The valence-band top is the perfect cell's highest level, moved by r²SCAN's step from its k-point to the true top, and the gap of 4.3 eV is HSE06's by our DFT code. These values leave out spin–orbit coupling, which narrows the ground state's gap by 0.15 eV.", "As the Fermi level rises through the gap, the defect's charge goes from +1 to −1. (+1/−1) lies 2.47 eV above the valence-band top and 1.78 eV below the conduction-band bottom. It takes more than one electron at once (negative U), and there the charge 0 lies 0.22 eV higher.", "Counting from the valence-band top, the study from r²SCAN's energies, in the same gap, has (+1/−1) at 2.47 eV.", "At a charge of −1, it has 5 O at 2.22 to 2.67 Å, where Bi had 6 O at 2.17 to 2.57 Å (of which 1 O is now 2.81 Å away). At a charge of +1, it has 6 O at 2.04 to 2.26 Å, where Bi had 6 O at 2.17 to 2.57 Å, and lies 0.3 Å off the site.", "The remaining notes are on the crystal's structure and ground state.", "Learned potentials relaxed some other structures of this formula and put them higher, and DFT didn't calculate them, so one may still be lower.", "Without spin–orbit coupling, a wide gap in r²SCAN of an oxide of Bi is typically within about 10% of the measured edge of absorption."]}, "run_times": {"this_property": ["Our DFT code, r²SCAN single point (28 atoms, 36 k-points): 22 s on 4 vCPUs (AMD EPYC).", "Our DFT code, HSE06 single point with band energies (28 atoms, 20 k-points, bands at 2 k-points): 2.3 min on 16 vCPUs (AMD EPYC).", "Our DFT code, r²SCAN single point with band energies (28 atoms, 72 k-points, bands at 4 k-points): 21 s on 16 vCPUs (AMD EPYC).", "Our DFT code, r²SCAN DFPT Γ-point phonons, permittivity and Born charges with their ground state (28 atoms, 36 k-points, further k-points of its own for the field's response): 5.5 min on 4 vCPUs (Intel Xeon 6975P-C).", "Our DFT code, r²SCAN DFPT Γ-point phonons with their ground state (28 atoms, 100 k-points): 2.7 min on 16 vCPUs (AMD EPYC).", "pydefect, finite-size charge corrections, 9 runs: 2 to 3 s each on 4 vCPUs (AMD EPYC), summing to 21 s.", "Its runs, timed or not, include those on the perfect crystal, and the semilocal search for the defect's structures."]}}